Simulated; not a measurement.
{"material": "P6/mmm SrPd₅(0001) on P-3m1 TiSe₂(0001)", "family": "joints between two conductors", "design": {"substrate": "TiSe2", "film": "SrPd5", "fit": 1}, "method": "One abrupt interface between two stoichiometric slabs in vacuum, at 0 K, with the film strained to the substrate. Indices are on the axes of each space group's standard setting. Each crystal was relaxed beforehand in r²SCAN+rVV10 in VASP. The learned potential PET-MAD ranked its faces and endings, and with D3 chose the arrangement, and but for magnetic metals and some other magnets set the film's thinning and inner displacements and each slab's far face, which DFT holds as they are. r²SCAN+rVV10 in our DFT code (PAW, 480 eV, dipole correction) relaxed up to 6 Å on each side of the interface, and the same atoms of each slab alone, for up to three pairs of endings. The values are those of the pair with the highest work of separation less the cost of its two cuts, which is the potential's less what the bare slabs gain in DFT.", "check_against_measurements": {"summary": "The works were compared with published values for 30 pairs. The 6 pairs of solid elements, whose values rest on estimated surface energies, were 0.27 J/m² off (root mean square), but the 24 of a metal on a carbide, nitride or boride, mostly measured as liquid drops and then raised by 28% (the median by which the solid metals' calculated surface energies exceed their liquids' measured surface tensions), were 1.3 J/m² too high on average, and their differences hardly beat predicting none (1.15 against 1.26 J/m²). The work functions of 41 faces, nearly all of elements, were 0.31 eV off, and 0.11 eV too low on average. Works between other compounds, and the distance, are unchecked. About a fifth of the library was added after this comparison: most of its magnets, ordered alloys and semimetals, every crystal of over 24 atoms, and those with Pr, Nd or a noble gas.", "properties": {"work of separation": {"bar": "missed, with an error in a change of 1.18 J/m², against a bar of 0.45 and 1.44 for predicting no change", "least_change_taken_as_resolved": "1.45 J/m²"}, "contact potential": {"bar": "missed, with an error in a change of 0.41 eV, against a bar of 0.30 and 0.82 for predicting no change", "least_change_taken_as_resolved": "0.45 eV"}}}, "warnings": ["Nothing tests whether the two crystals would react, or whether this interface could be grown. Other faces, endings or oxygen contents can give very different values."], "substrate": {"formula": "TiSe2", "space_group": "P-3m1", "lattice_lengths_A": [3.546, 3.546, 6.074], "face": "(0001)", "cells_in_the_ending": 1, "outer_planes_before_relaxing": "Se, Ti at 1.5 Å", "bare_work_function_eV": 5.52}, "film": {"formula": "SrPd5", "space_group": "P6/mmm", "lattice_lengths_A": [5.387, 5.387, 4.39], "face": "(0001)", "cells_in_the_ending": 1, "outer_planes_before_relaxing": "SrPd₂, Pd₃ at 2.2 Å", "note": "The lattice lengths are the unstrained crystal's, and the bare levels the strained film's.", "bare_work_function_eV": 3.92}, "fit": "3 cells of SrPd₅(0001) on 7 of TiSe₂(0001), with [01-10] along [5-4-10], in 76.2 Å² and 96 atoms; the film is strained by +0.5% and +0.5% in the plane and −0.3% along its normal", "values": {"work_of_separation_J_per_m2": 1.72, "shortest_distance_across_A": 2.48, "contact_potential_eV": -1.6}, "standard_errors": {}, "definitions": {"work_of_separation_J_per_m2": "The energy to part the interface into two relaxed slabs, with the film still strained.", "shortest_distance_across_A": "The shortest distance between an atom of the substrate and one of the film.", "contact_potential_eV": "The film's work function less the substrate's, on the bare faces that join."}, "search": ["the learned potential PET-MAD, with D3's dispersion, relaxed 32 placings of 2 pairs of endings, and has a work of separation of 1.80 J/m² for this one", "TiSe₂ ends, before relaxing and in one cell of its face, in Se, Ti at 1.5 Å", "SrPd₅ ends, before relaxing and in one cell of its face, in SrPd₂, Pd₃ at 2.2 Å"], "other_endings": ["in the same DFT with SrPd₅ ending in Pd₃, SrPd₂ at 2.2 Å, which ranks 0.22 J/m² behind: contact potential −0.44 eV and work of separation 1.49 J/m² (its joined cell's furthest atom, of Sr, moved 0.16 Å)"], "bonding": "shortest distance across 2.48 Å (Pd–Se, the film's atom first); contacts within 1.17 times their covalent radii and 0.7 Å of both atoms' shortest: Pd–Se 7.9 per nm² at 2.48–2.49 Å, Sr–Se 1.3 per nm² at 3.00 Å", "structure": {"cell_A": [[-1.773, 9.213, 0.0], [-7.092, -6.142, 0.0], [0.0, 0.0, 35.84]], "symbols": "Se Ti Se Se Ti Se Se Ti Se Se Ti Se Se Ti Se Se Ti Se Se Ti Se Se Ti Se Se Ti Se Se Ti Se Se Ti Se Se Ti Se Se Ti Se Se Ti Se Pd Pd Pd Sr Pd Pd Pd Pd Pd Sr Pd Pd Pd Pd Pd Sr Pd Pd Pd Pd Pd Sr Pd Pd Pd Pd Pd Sr Pd Pd Pd Pd Pd Sr Pd Pd Pd Pd Pd Sr Pd Pd Pd Pd Pd Sr Pd Pd Pd Pd Pd Sr Pd Pd", "substrate_atoms": 42, "positions_from_the_learned_potential_A": [[-3.55, -2.05, 6.86], [-5.33, -3.08, 8.38], [-5.32, -1.02, 9.9], [-3.58, -2.02, 12.85], [-5.33, -3.07, 14.37], [-5.38, -0.99, 15.91], [-5.32, 1.02, 6.86], [-7.1, -0.01, 8.38], [-7.1, 2.05, 9.9], [-5.28, 1.04, 12.85], [-7.1, 0.01, 14.25], [-7.09, 2.01, 15.9], [-1.78, 1.02, 6.86], [-3.55, -0.01, 8.38], [-3.55, 2.05, 9.9], [-1.78, 0.98, 12.85], [-3.55, 0.0, 14.41], [-3.49, 2.08, 15.92], [-3.55, 4.09, 6.86], [-5.33, 3.06, 8.38], [-5.32, 5.12, 9.9], [-3.58, 4.08, 12.79], [-5.32, 3.08, 14.36], [-5.29, 5.14, 15.9], [-7.09, 4.09, 6.86], [-1.78, 9.2, 8.38], [-7.1, -4.09, 9.9], [-7.1, 4.1, 12.88], [-1.77, 9.21, 14.37], [-7.14, -4.07, 15.9], [-7.09, -2.05, 6.86], [-1.78, 3.06, 8.38], [-1.78, 5.12, 9.9], [-7.07, -2.06, 12.79], [-1.77, 3.07, 14.25], [-1.78, 5.12, 15.73], [-1.78, 7.17, 6.86], [-3.55, 6.13, 8.38], [-1.78, -1.02, 9.9], [-1.78, 7.2, 12.8], [-3.56, 6.14, 14.25], [-1.78, -1.09, 15.92], [-6.23, -0.48, 28.98], [-2.69, 2.59, 28.98], [-5.35, 2.07, 28.98], [-7.12, 4.12, 26.89], [-4.16, 3.1, 26.79], [-6.53, 1.05, 26.79], [-6.23, -0.49, 24.64], [-2.69, 2.58, 24.64], [-5.34, 2.07, 24.64], [-7.12, 4.12, 22.56], [-4.17, 3.1, 22.46], [-6.53, 1.05, 22.47], [-6.21, -0.47, 20.31], [-2.69, 2.56, 20.3], [-5.35, 2.07, 20.28], [-7.12, 4.12, 18.41], [-4.15, 3.14, 18.06], [-6.58, 0.98, 18.08], [-0.91, 0.54, 28.98], [-4.46, -2.53, 28.98], [-7.12, -3.04, 28.98], [-1.8, 5.15, 26.89], [-5.93, -2.02, 26.79], [-1.21, 2.08, 26.79], [-0.91, 0.54, 24.64], [-4.46, -2.54, 24.64], [-7.12, -3.05, 24.64], [-1.8, 5.14, 22.63], [-5.93, -2.03, 22.47], [-1.22, 2.08, 22.46], [-0.91, 0.55, 20.28], [-4.45, -2.53, 20.29], [-7.09, -3.06, 20.3], [-1.8, 5.15, 18.71], [-5.97, -2.02, 18.08], [-1.24, 2.16, 18.07], [-4.46, 4.64, 28.98], [-8.01, 1.56, 28.98], [-3.57, 7.19, 28.98], [-3.57, 0.03, 26.89], [-2.39, 8.22, 26.79], [-4.75, 6.17, 26.79], [-4.46, 4.63, 24.64], [-8.01, 1.56, 24.64], [-3.57, 7.19, 24.64], [-3.57, 0.02, 22.57], [-2.39, 8.22, 22.47], [-4.75, 6.17, 22.47], [-4.49, 4.61, 20.3], [-8.01, 1.6, 20.3], [-3.59, 7.21, 20.3], [-3.57, 0.02, 18.43], [-2.36, 8.18, 18.07], [-4.68, 6.15, 18.07]], "relaxed_positions_A": [[-3.55, -2.05, 6.86], [-5.33, -3.08, 8.38], [-5.32, -1.02, 9.9], [-3.57, -2.02, 12.87], [-5.32, -3.06, 14.37], [-5.37, -1.01, 15.93], [-5.32, 1.02, 6.86], [-7.1, -0.01, 8.38], [-7.1, 2.05, 9.9], [-5.29, 1.04, 12.87], [-7.1, 0.02, 14.29], [-7.1, 2.0, 15.92], [-1.78, 1.02, 6.86], [-3.55, -0.01, 8.38], [-3.55, 2.05, 9.9], [-1.79, 1.0, 12.86], [-3.55, 0.0, 14.41], [-3.5, 2.08, 15.94], [-3.55, 4.09, 6.86], [-5.33, 3.06, 8.38], [-5.32, 5.12, 9.9], [-3.57, 4.08, 12.83], [-5.32, 3.06, 14.39], [-5.29, 5.15, 15.93], [-7.09, 4.09, 6.86], [-1.78, 9.2, 8.38], [-7.1, -4.09, 9.9], [-7.09, 4.1, 12.91], [-1.8, 9.21, 14.36], [-7.13, -4.08, 15.92], [-7.09, -2.05, 6.86], [-1.78, 3.06, 8.38], [-1.78, 5.12, 9.9], [-7.07, -2.05, 12.83], [-1.77, 3.07, 14.29], [-1.77, 5.12, 15.78], [-1.78, 7.17, 6.86], [-3.55, 6.13, 8.38], [-1.78, -1.02, 9.9], [-1.79, 7.19, 12.83], [-3.56, 6.13, 14.3], [-1.76, -1.07, 15.93], [-6.23, -0.48, 29.05], [-2.69, 2.59, 29.05], [-5.35, 2.07, 29.05], [-7.12, 4.12, 26.97], [-4.16, 3.1, 26.87], [-6.53, 1.05, 26.87], [-6.23, -0.49, 24.71], [-2.69, 2.58, 24.71], [-5.34, 2.07, 24.71], [-7.12, 4.12, 22.61], [-4.18, 3.09, 22.54], [-6.51, 1.04, 22.54], [-6.2, -0.47, 20.37], [-2.69, 2.55, 20.36], [-5.35, 2.07, 20.34], [-7.12, 4.12, 18.45], [-4.13, 3.12, 18.11], [-6.6, 0.99, 18.13], [-0.91, 0.54, 29.05], [-4.46, -2.53, 29.05], [-7.12, -3.04, 29.05], [-1.8, 5.14, 26.97], [-5.93, -2.02, 26.87], [-1.21, 2.07, 26.87], [-0.92, 0.54, 24.71], [-4.46, -2.54, 24.71], [-7.12, -3.05, 24.71], [-1.8, 5.14, 22.69], [-5.93, -2.04, 22.54], [-1.21, 2.06, 22.53], [-0.91, 0.54, 20.33], [-4.46, -2.54, 20.34], [-7.09, -3.06, 20.36], [-1.8, 5.14, 18.78], [-5.97, -1.99, 18.12], [-1.22, 2.16, 18.11], [-4.46, 4.63, 29.05], [-8.01, 1.56, 29.05], [-3.57, 7.19, 29.05], [-3.57, 0.03, 26.97], [-2.39, 8.22, 26.87], [-4.75, 6.17, 26.87], [-4.46, 4.63, 24.71], [-8.01, 1.56, 24.71], [-3.57, 7.19, 24.71], [-3.57, 0.02, 22.61], [-2.4, 8.23, 22.54], [-4.75, 6.17, 22.54], [-4.49, 4.61, 20.37], [-8.01, 1.6, 20.38], [-3.6, 7.2, 20.37], [-3.57, 0.02, 18.48], [-2.39, 8.15, 18.13], [-4.67, 6.13, 18.12]], "largest_force_eV_per_A": 0.016}, "run_times": ["structure search with the learned potential PET-MAD and D3 (96 atoms): 114 s on 16 vCPUs (AMD EPYC).", "r²SCAN+rVV10 relaxation of a slab in our DFT code, 5 runs (42 to 96 atoms): 44 to 278 s each on 16 vCPUs (AMD EPYC).", "r²SCAN+rVV10 single point of a slab in our DFT code, 5 runs (42 to 96 atoms): 69 to 377 s each on 16 vCPUs (AMD EPYC, Intel Xeon)."]}